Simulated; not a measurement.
{"formula": "SrZn7Al5", "space_group": "Imm2", "property": "Bader charges", "method": {"name": "r²SCAN, with Bader's analysis of the density", "program": "our DFT code", "known_error": "In our tests on over 100 crystals, our DFT code's and VASP's mean charges of an element differed by 0.01 e in the median, and by about 0.3 e at most, in perchlorates, where our DFT code's match a calculation with all the electrons."}, "notes": ["Sites are numbered by element in the order of the structure's list, and are given only where an element's atoms differ by 0.05 e or more.", "A Bader charge is not an oxidation state: in a salt it's usually smaller, and in an alloy it also counts how the atoms share the space.", "Our own script averages the atoms' charges, and gives any maximum of the density on a bond between two like atoms of a non-metal or metalloid to those atoms.", "Electrons between the atoms, as in an electride, count as an atom's unless the density has a maximum there."], "values": {"mean_charges_e": {"Sr": 1.28, "Zn": -0.5, "Al": 0.44}, "charges_of_unlike_sites_e": {"Zn1": -0.29, "Zn2": -0.34, "Zn3": -0.66, "Zn4": -0.68, "Zn5": -0.42, "Al1": 0.2, "Al2": 0.5}, "mean_basin_volumes_Å3": {"Sr": 18.0, "Zn": 18.4, "Al": 14.8}}, "structure": {"cell": {"a": 5.559, "b": 8.964, "c": 8.853}, "sites": [["Sr", "2a", 0, 0, 0], ["Zn", "2a", 0, 0, 0.3533], ["Zn", "2a", 0, 0, 0.6411], ["Zn", "2b", 0, 0.5, 0.278], ["Zn", "4d", 0, 0.275, 0.4993], ["Zn", "4d", 0, 0.3564, 0.9973], ["Al", "2b", 0, 0.5, 0.728], ["Al", "8e", 0.2484, 0.2549, 0.2478]], "relaxed_in": "r²SCAN", "starting_structure": "a calculated one from the Alexandria database"}, "ground_state": {"method": "r²SCAN", "program": "our DFT code", "energy_above_hull_meV_per_atom": 89, "magnetic_order": "none"}, "run_times": {"this_property": ["Our DFT code, r²SCAN single point with Bader charges (13 atoms, 384 k-points): 19 s on 16 vCPUs (AMD EPYC)."]}}